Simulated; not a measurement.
{"formula": "UP2S7", "space_group": "Fddd", "property": "Bader charges", "method": {"name": "r²SCAN+rVV10, with Bader's analysis of the density", "program": "our DFT code", "known_error": "In our tests on over 100 crystals, our DFT code's and VASP's mean charges of an element differed by 0.01 e in the median, and by about 0.3 e at most, in perchlorates, where our DFT code's match a calculation with all the electrons."}, "notes": ["Sites are numbered by element in the order of the structure's list, and are given only where an element's atoms differ by 0.05 e or more.", "A Bader charge is not an oxidation state: in a salt it's usually smaller, and in an alloy it also counts how the atoms share the space.", "Our own script averages the atoms' charges, and gives any maximum of the density on a bond between two like atoms of a non-metal or metalloid to those atoms.", "The values leave out spin–orbit coupling.", "The remaining notes are on the crystal's structure and ground state.", "A partly filled 5f shell has several states in r²SCAN, and a calculation can end in one that is up to 0.1 eV per atom above the lowest, with another gap and another ranking of the magnetic orders.", "The ground state's moments on uranium are the spins alone, without the orbital moments that spin–orbit coupling brings. The real moments on uranium, and their order, may be quite different, or they may vanish.", "r²SCAN puts the filled 5f levels of uranium too high and the empty ones too low, so the real gap may be much wider than r²SCAN's.", "With spin–orbit coupling a gap in r²SCAN+rVV10 is usually too narrow, so it needn't be nearer the real one than the gap without.", "r²SCAN+rVV10 can choose the wrong magnetic order, or give one to a crystal that really has none."], "caution": "The crystal's structure or ground state is in some doubt; see the notes after the results.", "values": {"mean_charges_e": {"U": 2.15, "P": 1.57, "S": -0.76}, "charges_of_unlike_sites_e": {"S1": -0.55, "S2": -0.81, "S3": -0.82, "S4": -0.75}, "mean_basin_volumes_Å3": {"U": 18.9, "P": 10.0, "S": 28.5}}, "structure": {"origin_choice": 2, "cell": {"a": 8.973, "b": 15.101, "c": 30.355}, "sites": [["U", "16g", 0.125, 0.125, 0.0137], ["P", "32h", 0.1166, 0.3188, 0.0692], ["S", "16f", 0.125, 0.4027, 0.125], ["S", "32h", 0.0352, 0.2773, 0.4232], ["S", "32h", 0.0662, 0.0063, 0.9431], ["S", "32h", 0.0879, 0.3427, 0.73]], "relaxed_in": "r²SCAN+rVV10", "starting_structure": "a measured one from the Crystallography Open Database"}, "ground_state": {"method": "r²SCAN+rVV10", "program": "our DFT code", "energy_above_hull_meV_per_atom": 0, "magnetic_order": "ferromagnetic", "kind_of_order_is_decided_in_this_method": false}, "notes_on_the_results": {"notes": ["The basins leave out 7% of the cell, where the density is under 0.001 electrons per bohr³.", "The remaining notes are on the crystal's structure and ground state.", "The magnetic order is undecided, since the lowest states are too close to rank with confidence.", "The gap depends on the order: in r²SCAN+rVV10 and on the same k-points, another state, with opposed spins and no net moment, has a gap that is 0.07 eV wider.", "The ground state's band edges weren't searched for again with spin–orbit coupling, so its gap with that may be too wide."]}, "run_times": {"this_property": ["Our DFT code, r²SCAN+rVV10 single point with Bader charges (40 atoms, 48 k-points, spin-polarised): 13 min on 16 vCPUs (AMD EPYC)."]}}